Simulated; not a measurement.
{"formula": "Hf5Se4", "space_group": "I4/m", "property": "relaxed structure and formation energy", "method": {"name": "r²SCAN", "program": "dft", "known_error": "On compounds other than oxides and halides in our tests, it missed measured formation enthalpies by 0.06 eV per atom and volumes by 1.6% on average. Its competing phases and elements may have used any of our builds. Put on one zero, their energies agreed within 0.13 meV per atom in nine of ten, but about one magnetic run in fifty ended in another state."}, "notes": ["A learned potential took the relaxation's first steps, and DFT finished it. No distortion of lower symmetry was looked for, except any that an order of spins or orbitals brings, so the crystal may be unstable against one.", "The values with spin–orbit coupling rest on a further run, with no atom moved. All the others leave it out.", "The hull is built from a list of measured and predicted phases of these elements, in the same method. Most of those were relaxed by a learned potential and then loosely by DFT, which in a few left the potential's cell as it was.", "In our tests the cohesive energies of 22 transition metals missed by 0.4 eV per atom on average, and a compound carries its elements' errors in proportion.", "The states at the Fermi level are averaged over about 0.1 eV.", "A label such as Hf1 counts that element's sites, in the structure's order.", "The formation energy is relative to hcp Hf and trigonal Se.", "Our list of phases has no other structure of this formula, so none was compared."], "structure": {"cell": {"a": 10.432, "c": 3.504}, "sites": [["Hf", "2a", 0, 0, 0], ["Hf", "8h", 0.3026, 0.3658, 0], ["Se", "8h", 0.0517, 0.2741, 0]], "relaxed_in": "r²SCAN", "before_relaxation": {"source": "a calculated one from the Alexandria database", "space_group": "I4/m", "cell": {"a": 10.452, "c": 3.518}, "sites": [["Hf", "2a", 0, 0, 0], ["Hf", "8h", 0.3032, 0.3663, 0], ["Se", "8h", 0.0522, 0.2754, 0]]}}, "values": {"formation_energy_eV_per_atom": -1.06, "energy_above_hull_meV_per_atom": 138, "cohesive_energy_eV_per_atom": 5.72, "band_gap_eV": 0.0, "states_at_fermi_level_per_eV_per_atom": 0.37, "unenhanced_sommerfeld_coefficient_mJ_per_K2_per_mol_of_atoms": 0.88, "density_g_per_cm3": 10.52, "volume_Å3_per_atom": 21.19, "magnetic_order": "none", "formation_energy_with_spin_orbit_eV_per_atom": -1.059, "band_gap_with_spin_orbit_eV": 0.0, "states_at_fermi_level_with_spin_orbit_per_eV_per_atom": 0.38, "dimensions_of_bonding": 3, "is_polar": false, "nearest_neighbours_Å": {"Hf–Se": 2.73}, "neighbours": {"Hf1": "4 Se at 2.91 Å and 10 Hf (8 at 3.04 and 2 at 3.50 Å)", "Hf2": "5 Se (2 at 2.73, 2 at 2.74 and 1 at 2.79 Å) and 8 Hf at 3.04 to 3.52 Å", "Se": "6 Hf at 2.73 to 2.91 Å"}, "lowest_mixture_of_other_formulas": [{"formula": "HfSe", "space_group": "P-6m2", "share_of_atoms": 0.667, "formation_energy_eV_per_atom": -1.331, "structure_is_by_analogy": true}, {"formula": "Hf2Se", "space_group": "P6_3/mmc", "share_of_atoms": 0.333, "formation_energy_eV_per_atom": -0.932, "structure_is_from": "the Materials Project"}], "energy_above_that_mixture_meV_per_atom": 138}, "notes_on_the_results": {"notes": ["Through its 4 Se, Hf1 shares edges with 8 Hf, and corners with 4 Hf (Hf–Se–Hf 121°). Through its 5 Se, Hf2 shares edges with 8 Hf, and corners with 9 Hf (Hf–Se–Hf 121 to 140°).", "The relaxed crystal is itself among the listed phases, one built by analogy with a form of Hf₅Te₄.", "No lower state came from starting with parallel spins."]}, "run_times": {"relaxation_and_ground_state": ["The learned potential PET-MAD, first guess at the structure, which DFT may not use (9 atoms): 8 s on 4 vCPUs (AMD EPYC).", "r²SCAN single point, 4 runs (9 atoms): from 6 s (160 k-points, light settings) to 12 s (160 k-points, spin-polarised, light settings) on 4 vCPUs (AMD EPYC), summing to 41 s.", "r²SCAN single point (9 atoms, 648 k-points): 8 s on 16 vCPUs (AMD EPYC).", "r²SCAN relaxation (9 atoms, 192 k-points, 5 steps): 10 s on 16 vCPUs (AMD EPYC).", "r²SCAN single point with band energies (9 atoms, 324 k-points, bands at 180 k-points): 12 s on 16 vCPUs (AMD EPYC).", "r²SCAN single point with density of states (9 atoms, 135 k-points, 1,080-point k-mesh for the density of states): 9 s on 16 vCPUs (AMD EPYC).", "r²SCAN+SOC single point with density of states (9 atoms, 135 k-points, 1,080-point k-mesh for the density of states): 26 s on 16 vCPUs (AMD EPYC).", "Together these used 21 vCPU-minutes."]}}